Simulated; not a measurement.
{"formula": "Ba3LaIrO6", "space_group": "R-3c", "property": "dielectric response", "method": {"name": "r²SCAN perturbation theory, at 0 K", "program": "dft", "known_error": "In our tests against measurements, in r²SCAN, electronic permittivities under 5, in transition metals' compounds, were typically 10% off (4 crystals), and static ones under 20 were 4% off (85, mostly measured at room temperature)."}, "notes": ["The indices and the reflectance, at normal incidence, hold well below the gap and above the vibrations, and the polarisability is by Clausius and Mossotti's relation. A single permittivity is a mean over directions, and the single index and the reflectance follow from the mean electronic permittivity. The principal indices are listed lowest first, and the birefringence is their spread.", "Tensors have x along a and y in the plane of a and b, and a Born tensor is that of the atom at its site's listed position, with a row for each direction of the field.", "The listed frequencies are harmonic, at Γ and transverse, with each degenerate set given once. Stability away from Γ wasn't calculated.", "The values leave out spin–orbit coupling.", "The remaining notes are on the crystal's structure and ground state.", "In our tests on compounds of Rh, Ir, Pd, Pt or Au with oxygen or a halogen, the gap in r²SCAN was typically 30 to 50% narrower than HSE06's, which may itself be too wide.", "With spin–orbit coupling a gap in r²SCAN is usually too narrow, so it needn't be nearer the real one than the gap without."], "structure": {"cell": {"a": 10.362, "c": 11.957}, "sites": [["Ba", "18e", 0.3686, 0, 0.25], ["La", "6a", 0, 0, 0.25], ["Ir", "6b", 0, 0, 0], ["O", "36f", 0.0203, 0.174, 0.3932]], "relaxed_in": "r²SCAN", "starting_structure": "a guess, made by putting other elements into another crystal's structure, and relaxing or resizing it with learned potentials"}, "values": {"static_permittivity": 17.3, "electronic_permittivity": 4.84, "ionic_permittivity": 12.5, "refractive_index": 2.2, "principal_refractive_indices": [2.144, 2.144, 2.309], "birefringence": 0.164, "reflectance_below_the_gap": 0.141, "electronic_polarisability_Å3_per_formula_unit": 24.8, "static_permittivity_tensor": [[16.9, 0, 0], [0, 16.9, 0], [0, 0, 18.3]], "electronic_permittivity_tensor": [[4.6, 0, 0], [0, 4.6, 0], [0, 0, 5.33]], "born_charges_e": [{"site": "Ba", "mean": 2.89, "tensor": [[2.85, 0, 0], [0, 3.25, 0.55], [0, 0.42, 2.55]]}, {"site": "La", "mean": 4.12, "tensor": [[2.71, 0, 0], [0, 2.71, 0], [0, 0, 6.95]]}, {"site": "Ir", "mean": 0.9, "tensor": [[0.97, -0.01, 0], [0.01, 0.97, 0], [0, 0, 0.75]]}, {"site": "O", "mean": -2.28, "tensor": [[-1.81, 0.45, -0.16], [0.38, -2.47, 0.3], [-0.2, 0.35, -2.56]]}], "infrared_active_frequencies_cm-1": [85, 90, 99, 106, 111, 132, 145, 180, 247, 271, 298, 339, 355, 357, 395, 423, 463], "permittivity_that_each_adds": [0.13, 0.04, 0.81, 0.21, 4.9, 1.19, 0.0, 1.78, 0.0, 0.25, 0.24, 0.0, 1.54, 0.05, 0.04, 1.11, 0.22], "other_optical_frequencies_cm-1": [76, 86, 87, 87, 108, 120, 128, 151, 158, 174, 190, 202, 220, 269, 273, 315, 348, 349, 409, 443, 469, 482, 491, 498, 525], "highest_polar_longitudinal_frequency_cm-1": 533}, "ground_state": {"method": "r²SCAN", "program": "dft", "energy_above_hull_meV_per_atom": 0, "magnetic_order": "none"}, "notes_on_the_results": {"notes": ["Of the 12.5 that the ions add to the mean permittivity, 4.90 comes from the vibration at 111 cm⁻¹ (kinetic energy 53% Ir, 29% Ba and 12% O), 1.78 from that at 180 cm⁻¹ (56% La, 29% Ir and 12% O) and 1.54 from that at 355 cm⁻¹ (82% O and 16% Ir). The lowest vibration that adds 0.1 or more is at 85 cm⁻¹ (87% Ba and 10% La), and adds 0.13. The polar vibrations' mean frequency, weighted by what each adds and taken over inverse squares, is 137 cm⁻¹.", "The lowest optical vibration's kinetic energy is 57% Ba and 39% La, and the highest one's 100% O.", "The structure's symmetry forbids piezoelectricity."]}, "run_times": {"this_property": ["r²SCAN DFPT Γ-point phonons, permittivity and Born charges with their ground state (22 atoms, 54 k-points, further k-points of its own for the field's response): 77 s on 16 vCPUs (AMD EPYC)."]}}